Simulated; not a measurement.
{"formula": "AgNiSbS3", "space_group": "P2_12_12_1", "property": "point defect", "of": {"defect": "interstitial Sb"}, "method": {"name": "r²SCAN supercell at one k-point, searched from several starting structures in PBEsol, corrected for its size, and set against HSE06's band edges", "program": "VASP 6.6.1, with our DFT code for the band edges and the permittivity, and pydefect 0.10.1 for the correction"}, "notes": ["Charges from +3 to +1 were calculated, in a supercell of 96 atoms whose images lie 12.8 Å apart. There, at one mean-value k-point, away from Γ, VASP relaxed twelve defect structures with PBEsol, and then, with r²SCAN, the best at each charge that the defect held. A relaxation stops, often at its first step in the second functional, once it is predicted to gain under 4 meV more in the first or 8 meV in the second, and that gain is counted. One that runs out of steps may have up to 50 meV left. The size correction (after Kumagai and Oba) uses a static permittivity of 15 to 21 by axis.", "The remaining notes are on the crystal's structure and ground state.", "r²SCAN puts Cu's and Ag's filled d levels too high, so such a compound's gap is typically 0.6 to 1.1 eV too narrow, and can close."], "caution": "Some of these results are doubtful; see the notes after them.", "values": {"host_band_gap_eV": 1.72, "stable_charges": [3, 1], "further_charges_may_be_stable": true, "transition_levels": [{"charges": "+3/+1", "above_valence_band_eV": 0.47, "below_conduction_band_eV": 1.26}], "formation_energy_with_fermi_level_at_valence_band_top_eV": {"+3": 0.25, "+2": 0.73, "+1": 1.18}, "formation_energy_with_fermi_level_in_mid_gap_eV": 2.04, "growth_for_these_energies": {"favours_the_defect": "most", "chemical_potentials_from_elements_at_0_K_eV": {"Sb": -0.08}, "in_equilibrium_with": ["the phases into which the crystal would decompose, in its place", "solid NiS", "solid NiSbS from the Materials Project"]}, "opposite_growth": {"chemical_potentials_from_elements_at_0_K_eV": {"Sb": -0.11}, "in_equilibrium_with": ["the phases into which the crystal would decompose, in its place", "elemental Ag", "solid NiS", "solid AgSbS₂ from the Materials Project", "solid Ni₃S₄ from the Materials Project"], "adds_to_formation_energy_eV": 0.03}, "capture_of_a_carrier": {"charge_before": 3, "captures": "electron", "zero_phonon_line_eV": 1.24, "relaxation_energy_eV": 0.26, "mean_phonon_energy_meV": 13, "huang_rhys_factor": 20.5, "classical_barrier_to_nonradiative_capture_eV": 0.91, "emission_peak_if_radiative_eV": 0.98, "emission_width_at_300_K_eV": 0.28}}, "structure": {"cell": {"a": 5.075, "b": 7.727, "c": 13.024}, "sites": [["Ag", "4a", 0.0277, 0.1283, 0.4399], ["Ni", "4a", 0.018, 0.6125, 0.7445], ["Sb", "4a", -0.0054, 0.1524, 0.1333], ["S", "4a", 0.1638, 0.1246, 0.911], ["S", "4a", 0.1952, 0.3563, 0.7097], ["S", "4a", 0.2126, 0.6047, 0.8942]], "relaxed_in": "r²SCAN", "starting_structure": "a calculated one from the Open Quantum Materials Database"}, "ground_state": {"method": "r²SCAN", "program": "our DFT code", "energy_above_hull_meV_per_atom": 33, "magnetic_order": "none"}, "notes_on_the_results": {"notes": ["Aligned by the mean electrostatic potential, HSE06's valence-band top lies 0.62 eV below r²SCAN's, and its conduction-band bottom 0.44 eV above r²SCAN's, whose gap is 0.67 eV with the supercell's settings. These values leave out spin–orbit coupling, which narrows the ground state's gap by 0.02 eV. Unless it is said below, a deep level stays put while those edges move, so its depth changes by that edge's shift.", "The level (+3/+1) takes more than one electron at once, but there the charge +2 lies 0.01 eV higher, so near that a negative U isn't shown.", "At a charge of +3, it has 3 S at 2.47 to 2.66 Å and 2 Ag at 2.83 to 2.92 Å, and one S atom has moved 1.6 Å off its site. At a charge of +1, it has 2 S at 2.49 to 2.71 Å, 2 Ni at 2.75 to 2.82 Å and 1 Sb at 2.84 Å, and one Sb atom has moved 1.5 Å away from it.", "These energies put the crystal 33 meV per atom above its competing phases of other formulas, so it is taken as level with them, which narrows the chemical potentials' range or fixes them. From its element at 0 K, whatever else that would form, it costs 0.08 eV less.", "At a charge of +3 the defect can capture an electron from the conduction-band bottom, which frees 1.24 eV. The atoms then move, by 7.8 amu^½ Å in mass-weighted distance, and give 0.26 eV to phonons, so the emission peaks at 0.98 eV. By the forces that set off that motion, the phonons' mean energy is 13 meV, and so the Huang–Rhys factor is 20. That makes the band 0.14 eV wide at half its height in the cold, and 0.28 eV at 300 K. The two states' parabolas cross 0.91 eV up, which is the classical barrier to capture without light. Any error in HSE06's gap passes into these energies. This capture is at the level (+3/+2), 0.48 eV above the valence-band top and 1.24 eV below the conduction-band bottom. That isn't among the levels above, since the state at a charge of +2 misses being stable by 0.01 eV where it comes nearest. In that state, with one unpaired electron and 43% of the atoms' spin on one Sb and one Ni, it has 2 S at 2.46 to 2.50 Å and 2 Ag at 2.98 Å, and one S atom has moved 1.6 Å away from it. Stiff modes rule the phonons' mean energy, so the Huang–Rhys factor is a lower bound. In our tests in GaN, this method's emission peaks were 0.15 to 0.9 eV too low.", "This method can miss carriers that trap themselves on low-spin Co in its oxides, so it may miss one on Ni here, and a shallow level may in truth be deep. No run was made at a negative charge, since the search stops where PBEsol shows no level of the defect's own for more electrons, so such a state isn't ruled out. The search stops at a charge of +3, though the defect has more electrons to lose. So a level may be missing, and the formation energy too high where the Fermi level is low.", "No charge more negative than +1 was calculated. The defect may rearrange again to take more carriers, so which of those are stable isn't known.", "These numbers aren't settled, and are only for information. With the Fermi level at the valence-band top, the formation energy came out at 2.86 eV at a charge of 0. Counted from the valence-band top, the runs put the level (+1/0) at 1.68 eV.", "The level (+3/+1) lies inside r²SCAN's own valence band, and would leave the gap if it moved with that edge to HSE06's. Each charge's spin was chosen at a k-point that splits degenerate levels, and in PBEsol unless another came close there, so a higher one may be the true one. Only its likeliest places were calculated, so a lower one may have been missed. Only the nearest neighbours are listed, so longer bonds may be left out."], "on_the_method": {"known_error": "This sort of defect wasn't checked systematically, but donors' levels deeper than 0.1 eV were 0.4 eV from measured ones on average, and anion vacancies' 0.6 eV; formation energies were 0.5 eV off for Schottky and Frenkel pairs, nearly all in halides, and a like calculation of neutral oxygen vacancies was 0.8 eV off."}}, "run_times": {"this_property": ["Our DFT code, r²SCAN single point (24 atoms, 24 k-points): 36 s on 4 vCPUs (Intel Xeon).", "Our DFT code, HSE06 single point with band energies (24 atoms, 30 k-points, bands at 7 k-points): 3.8 min on 32 vCPUs (AMD EPYC).", "Our DFT code, r²SCAN single point with band energies (24 atoms, 48 k-points, bands at 4 k-points): 69 s on 4 vCPUs (Intel Xeon).", "Our DFT code, r²SCAN DFPT Γ-point phonons, permittivity and Born charges with their ground state (24 atoms, 80 k-points, further k-points of its own for the field's response): 9.6 min on 16 vCPUs (Intel Xeon).", "pydefect, finite-size charge corrections, 18 runs: 2 to 4 s each on 4 vCPUs, summing to 40 s.", "Its runs, timed or not, include those on the perfect crystal, and any on an element, but not those behind its hull of competing phases."]}}